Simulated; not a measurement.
{"formula": "YAu2Sb", "space_group": "I4/mmm", "property": "Bader charges", "method": {"name": "r²SCAN, with Bader's analysis of the density", "program": "our DFT code", "known_error": "In our tests on over 100 crystals, our DFT code's and VASP's mean charges of an element differed by 0.01 e in the median, and by about 0.3 e at most, in perchlorates, where our DFT code's match a calculation with all the electrons."}, "notes": ["A Bader charge is not an oxidation state: in a salt it's usually smaller, and in an alloy it also counts how the atoms share the space.", "Our own script averages the atoms' charges, and gives any maximum of the density on a bond between two like atoms of a non-metal or metalloid to those atoms.", "Electrons between the atoms, as in an electride, count as an atom's unless the density has a maximum there.", "The values leave out spin–orbit coupling."], "values": {"mean_charges_e": {"Y": 1.77, "Au": -0.75, "Sb": -0.27}, "mean_basin_volumes_Å3": {"Y": 14.7, "Au": 23.8, "Sb": 24.8}}, "structure": {"cell": {"a": 4.451, "c": 8.804}, "sites": [["Y", "2a", 0, 0, 0], ["Au", "4d", 0, 0.5, 0.25], ["Sb", "2b", 0, 0, 0.5]], "relaxed_in": "r²SCAN", "starting_structure": "a calculated one from the Alexandria database"}, "ground_state": {"method": "r²SCAN", "program": "our DFT code", "energy_above_hull_meV_per_atom": 128, "magnetic_order": "none"}, "run_times": {"this_property": ["Our DFT code, r²SCAN single point with Bader charges (4 atoms, 15×15×15 k-mesh): 22 s on 4 vCPUs (AMD EPYC)."]}}